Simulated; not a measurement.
{"series": "on several surfaces: TiCl₄ dissociates at its bond to Cl", "what_changes": "the surface", "about": "These values are gathered from the members' own records, and the series may have further members that aren't given here. A pair of members is compared in the methods that have both. The methods disagree on it if two put it in opposite orders, each by more than any stated margin, and it's otherwise too close to tell if one is within that margin. Signs are counted likewise. A percentage is null where the mean size is within the margin. Agreement between methods doesn't show that they're right.", "quantities": [{"quantity": "the barrier from the lowest earlier minimum on the surface to the saddle, in eV", "methods_and_checks": ["Plane-wave PAW DFT on slabs in VASP 6.6.1, with no zero-point terms. A learned potential proposed the structures, r²SCAN+rVV10 converged them, and any other method is a single point on those. This sort of step missed our check against measurements. Against 2 measured activation energies of water's and methanol's sticking on Si(001), with zero-point terms added, r²SCAN+rVV10 was off by 0.45 eV on average (123% of their mean size), and too low in each. On the same structures the error was 0.27 eV (74%) in HSE06-D3(BJ), 0.33 eV (92%) in rev-vdW-DF2, 0.15 eV (40%) in RPBE. An apparent activation energy of sticking is only a rough measure of the saddle's energy from the gas. No precursor was checked. These checks, and any counts of repeated searches, are from calculations in our DFT code, another code. On our DFT code's structures for 81 cases, VASP's barriers and energies differed from that code's by a mean 0.016 eV in r²SCAN+rVV10 (1.4% of their mean size), by 0.009 eV or less in HSE06-D3(BJ) and RPBE (under 1%), and by 0.031 eV in rev-vdW-DF2 (3%). In the 38 quickest of 64 cases that were repeated whole, r²SCAN+rVV10's values differed by a median 0.013 eV (1%). But three of those searches ended with another path or site, and had values up to fourfold, or 1.5 eV, apart. RPBE has no dispersion term, so can put a state that dispersion binds, as it does a large adsorbed molecule, far too high. The methods' agreement is therefore also counted without it."], "members": [{"member": "a free monolayer of h-BN", "note": "Only a part of the step has a saddle."}, {"member": "bare Cu₂O(111)", "r²SCAN+rVV10": 0.33, "HSE06-D3(BJ)": 0.48, "rev-vdW-DF2": 0.38, "RPBE": 0.35}, {"member": "bare GaN(10-10)", "note": "Other bonds changed too, so its value isn't this step's."}, {"member": "bare amorphous InGaZnO₄", "note": "Its own record lists a doubt. It lies at whichever site of one amorphous patch its own search chose, so a difference from another member can be that of their sites.", "r²SCAN+rVV10": 0.39, "HSE06-D3(BJ)": 0.39, "rev-vdW-DF2": 0.34, "RPBE": 0.22}, {"member": "bare anatase TiO₂(101)", "r²SCAN+rVV10": 0.33, "HSE06-D3(BJ)": 0.33, "rev-vdW-DF2": 0.23, "RPBE": 0.17}, {"member": "bare monoclinic HfO₂(-111)", "r²SCAN+rVV10": 0.36, "HSE06-D3(BJ)": 0.33, "rev-vdW-DF2": 0.39, "RPBE": 0.52}, {"member": "bare monoclinic ZrO₂(-111)", "r²SCAN+rVV10": 0.34, "HSE06-D3(BJ)": 0.28, "rev-vdW-DF2": 0.35, "RPBE": 0.47}, {"member": "bare wurtzite ZnO(10-10)", "note": "No path was found."}, {"member": "bare α-Al₂O₃(0001)", "note": "Other bonds changed too, so its value isn't this step's."}], "agreement": {"margin": 0.03, "all methods but RPBE": {"on_each_member's_sign": {"agree": 5, "disagree": 0}, "on_each_pair's_order": {"agree": 1, "disagree": 3, "too_close_to_tell": 6}}, "all methods": {"on_each_member's_sign": {"agree": 5, "disagree": 0}, "on_each_pair's_order": {"agree": 1, "disagree": 6, "too_close_to_tell": 3}}, "HSE06-D3(BJ) against r²SCAN+rVV10": {"on_each_member's_sign": {"agree": 5, "disagree": 0}, "on_each_pair's_order": {"agree": 2, "disagree": 1, "too_close_to_tell": 7}, "mean_difference": 0.012, "mean_absolute_difference_as_percent_of_the_mean_size": 13.7, "mean_absolute_difference_in_changes_between_members_as_percent_of_their_mean_size": null}, "rev-vdW-DF2 against r²SCAN+rVV10": {"on_each_member's_sign": {"agree": 5, "disagree": 0}, "on_each_pair's_order": {"agree": 1, "disagree": 1, "too_close_to_tell": 8}, "mean_difference": -0.012, "mean_absolute_difference_as_percent_of_the_mean_size": 13.7, "mean_absolute_difference_in_changes_between_members_as_percent_of_their_mean_size": null}, "RPBE against r²SCAN+rVV10": {"on_each_member's_sign": {"agree": 5, "disagree": 0}, "on_each_pair's_order": {"agree": 1, "disagree": 2, "too_close_to_tell": 7}, "mean_difference": -0.004, "mean_absolute_difference_as_percent_of_the_mean_size": 36.6, "mean_absolute_difference_in_changes_between_members_as_percent_of_their_mean_size": null}}}, {"quantity": "the largest rise on the whole way from the reactants to the products, any desorption included, in eV", "methods_and_checks": ["Plane-wave PAW DFT on slabs in VASP 6.6.1, with no zero-point terms. A learned potential proposed the structures, r²SCAN+rVV10 converged them, and any other method is a single point on those. This sort of step missed our check against measurements. Against 2 measured activation energies of water's and methanol's sticking on Si(001), with zero-point terms added, r²SCAN+rVV10 was off by 0.45 eV on average (123% of their mean size), and too low in each. On the same structures the error was 0.27 eV (74%) in HSE06-D3(BJ), 0.33 eV (92%) in rev-vdW-DF2, 0.15 eV (40%) in RPBE. An apparent activation energy of sticking is only a rough measure of the saddle's energy from the gas. No precursor was checked. These checks, and any counts of repeated searches, are from calculations in our DFT code, another code. On our DFT code's structures for 81 cases, VASP's barriers and energies differed from that code's by a mean 0.016 eV in r²SCAN+rVV10 (1.4% of their mean size), by 0.009 eV or less in HSE06-D3(BJ) and RPBE (under 1%), and by 0.031 eV in rev-vdW-DF2 (3%). In the 38 quickest of 64 cases that were repeated whole, r²SCAN+rVV10's values differed by a median 0.013 eV (1%). But three of those searches ended with another path or site, and had values up to fourfold, or 1.5 eV, apart. RPBE has no dispersion term, so can put a state that dispersion binds, as it does a large adsorbed molecule, far too high. The methods' agreement is therefore also counted without it."], "members": [{"member": "a free monolayer of h-BN", "note": "Only a part of the step has a saddle."}, {"member": "bare Cu₂O(111)", "r²SCAN+rVV10": 0.33, "HSE06-D3(BJ)": 0.48, "rev-vdW-DF2": 0.38, "RPBE": 0.35}, {"member": "bare GaN(10-10)", "note": "Other bonds changed too, so its value isn't this step's."}, {"member": "bare amorphous InGaZnO₄", "note": "Its own record lists a doubt. It lies at whichever site of one amorphous patch its own search chose, so a difference from another member can be that of their sites.", "r²SCAN+rVV10": 0.39, "HSE06-D3(BJ)": 0.39, "rev-vdW-DF2": 0.34, "RPBE": 0.22}, {"member": "bare anatase TiO₂(101)", "r²SCAN+rVV10": 0.33, "HSE06-D3(BJ)": 0.33, "rev-vdW-DF2": 0.23, "RPBE": 0.56}, {"member": "bare monoclinic HfO₂(-111)", "r²SCAN+rVV10": 0.36, "HSE06-D3(BJ)": 0.33, "rev-vdW-DF2": 0.39, "RPBE": 0.52}, {"member": "bare monoclinic ZrO₂(-111)", "r²SCAN+rVV10": 0.34, "HSE06-D3(BJ)": 0.28, "rev-vdW-DF2": 0.35, "RPBE": 0.47}, {"member": "bare wurtzite ZnO(10-10)", "note": "No path was found."}, {"member": "bare α-Al₂O₃(0001)", "note": "Other bonds changed too, so its value isn't this step's."}], "agreement": {"margin": 0.03, "all methods but RPBE": {"on_each_member's_sign": {"agree": 5, "disagree": 0}, "on_each_pair's_order": {"agree": 1, "disagree": 3, "too_close_to_tell": 6}}, "all methods": {"on_each_member's_sign": {"agree": 5, "disagree": 0}, "on_each_pair's_order": {"agree": 0, "disagree": 9, "too_close_to_tell": 1}}, "HSE06-D3(BJ) against r²SCAN+rVV10": {"on_each_member's_sign": {"agree": 5, "disagree": 0}, "on_each_pair's_order": {"agree": 2, "disagree": 1, "too_close_to_tell": 7}, "mean_difference": 0.012, "mean_absolute_difference_as_percent_of_the_mean_size": 13.7, "mean_absolute_difference_in_changes_between_members_as_percent_of_their_mean_size": null}, "rev-vdW-DF2 against r²SCAN+rVV10": {"on_each_member's_sign": {"agree": 5, "disagree": 0}, "on_each_pair's_order": {"agree": 1, "disagree": 1, "too_close_to_tell": 8}, "mean_difference": -0.012, "mean_absolute_difference_as_percent_of_the_mean_size": 13.7, "mean_absolute_difference_in_changes_between_members_as_percent_of_their_mean_size": null}, "RPBE against r²SCAN+rVV10": {"on_each_member's_sign": {"agree": 5, "disagree": 0}, "on_each_pair's_order": {"agree": 0, "disagree": 3, "too_close_to_tell": 7}, "mean_difference": 0.074, "mean_absolute_difference_as_percent_of_the_mean_size": 40.6, "mean_absolute_difference_in_changes_between_members_as_percent_of_their_mean_size": null}}}, {"quantity": "the saddle's energy from the gas, in eV", "methods_and_checks": ["Plane-wave PAW DFT on slabs in VASP 6.6.1, with no zero-point terms. A learned potential proposed the structures, r²SCAN+rVV10 converged them, and any other method is a single point on those. This sort of step missed our check against measurements. Against 2 measured activation energies of water's and methanol's sticking on Si(001), with zero-point terms added, r²SCAN+rVV10 was off by 0.45 eV on average (123% of their mean size), and too low in each. On the same structures the error was 0.27 eV (74%) in HSE06-D3(BJ), 0.33 eV (92%) in rev-vdW-DF2, 0.15 eV (40%) in RPBE. An apparent activation energy of sticking is only a rough measure of the saddle's energy from the gas. No precursor was checked. These checks, and any counts of repeated searches, are from calculations in our DFT code, another code. On our DFT code's structures for 81 cases, VASP's barriers and energies differed from that code's by a mean 0.016 eV in r²SCAN+rVV10 (1.4% of their mean size), by 0.009 eV or less in HSE06-D3(BJ) and RPBE (under 1%), and by 0.031 eV in rev-vdW-DF2 (3%). In the 38 quickest of 64 cases that were repeated whole, r²SCAN+rVV10's values differed by a median 0.013 eV (1%). But three of those searches ended with another path or site, and had values up to fourfold, or 1.5 eV, apart. RPBE has no dispersion term, so can put a state that dispersion binds, as it does a large adsorbed molecule, far too high. The methods' agreement is therefore also counted without it."], "members": [{"member": "a free monolayer of h-BN", "note": "Only a part of the step has a saddle."}, {"member": "bare Cu₂O(111)", "r²SCAN+rVV10": -2.66, "HSE06-D3(BJ)": -2.92, "rev-vdW-DF2": -2.24, "RPBE": -0.86}, {"member": "bare GaN(10-10)", "note": "Its own record lists a doubt. Its path starts with one bond already parted, for which no saddle was located.", "r²SCAN+rVV10": -3.24, "HSE06-D3(BJ)": -3.53, "rev-vdW-DF2": -2.79, "RPBE": -1.3}, {"member": "bare amorphous InGaZnO₄", "note": "Its own record lists a doubt. It lies at whichever site of one amorphous patch its own search chose, so a difference from another member can be that of their sites.", "r²SCAN+rVV10": -2.83, "HSE06-D3(BJ)": -2.89, "rev-vdW-DF2": -2.31, "RPBE": -0.75}, {"member": "bare anatase TiO₂(101)", "r²SCAN+rVV10": -1.45, "HSE06-D3(BJ)": -1.7, "rev-vdW-DF2": -1.14, "RPBE": 0.28}, {"member": "bare monoclinic HfO₂(-111)", "r²SCAN+rVV10": -2.78, "HSE06-D3(BJ)": -3.06, "rev-vdW-DF2": -2.28, "RPBE": -0.43}, {"member": "bare monoclinic ZrO₂(-111)", "r²SCAN+rVV10": -2.71, "HSE06-D3(BJ)": -3.11, "rev-vdW-DF2": -2.28, "RPBE": -0.47}, {"member": "bare wurtzite ZnO(10-10)", "note": "No path was found."}, {"member": "bare α-Al₂O₃(0001)", "note": "Its own record lists a doubt.", "r²SCAN+rVV10": -3.36, "HSE06-D3(BJ)": -3.58, "rev-vdW-DF2": -3.12, "RPBE": -1.63}], "agreement": {"margin": 0.03, "all methods but RPBE": {"on_each_member's_sign": {"agree": 7, "disagree": 0}, "on_each_pair's_order": {"agree": 17, "disagree": 3, "too_close_to_tell": 1}}, "all methods": {"on_each_member's_sign": {"agree": 6, "disagree": 1}, "on_each_pair's_order": {"agree": 15, "disagree": 6}}, "HSE06-D3(BJ) against r²SCAN+rVV10": {"on_each_member's_sign": {"agree": 7, "disagree": 0}, "on_each_pair's_order": {"agree": 17, "disagree": 3, "too_close_to_tell": 1}, "mean_difference": -0.251, "mean_absolute_difference_as_percent_of_the_mean_size": 9.2, "mean_absolute_difference_in_changes_between_members_as_percent_of_their_mean_size": 17.0}, "rev-vdW-DF2 against r²SCAN+rVV10": {"on_each_member's_sign": {"agree": 7, "disagree": 0}, "on_each_pair's_order": {"agree": 18, "disagree": 0, "too_close_to_tell": 3}, "mean_difference": 0.41, "mean_absolute_difference_as_percent_of_the_mean_size": 15.1, "mean_absolute_difference_in_changes_between_members_as_percent_of_their_mean_size": 17.8}, "RPBE against r²SCAN+rVV10": {"on_each_member's_sign": {"agree": 6, "disagree": 1}, "on_each_pair's_order": {"agree": 17, "disagree": 4}, "mean_difference": 1.98, "mean_absolute_difference_as_percent_of_the_mean_size": 72.9, "mean_absolute_difference_in_changes_between_members_as_percent_of_their_mean_size": 45.1}}}, {"quantity": "the adsorption energy, in eV", "methods_and_checks": ["Plane-wave PAW DFT on slabs in VASP 6.6.1, with no zero-point terms. A learned potential proposed the structures, r²SCAN+rVV10 converged them, and any other method is a single point on those. This sort of step missed our check against measurements. Against 2 measured activation energies of water's and methanol's sticking on Si(001), with zero-point terms added, r²SCAN+rVV10 was off by 0.45 eV on average (123% of their mean size), and too low in each. On the same structures the error was 0.27 eV (74%) in HSE06-D3(BJ), 0.33 eV (92%) in rev-vdW-DF2, 0.15 eV (40%) in RPBE. An apparent activation energy of sticking is only a rough measure of the saddle's energy from the gas. No precursor was checked. These checks, and any counts of repeated searches, are from calculations in our DFT code, another code. On our DFT code's structures for 81 cases, VASP's barriers and energies differed from that code's by a mean 0.016 eV in r²SCAN+rVV10 (1.4% of their mean size), by 0.009 eV or less in HSE06-D3(BJ) and RPBE (under 1%), and by 0.031 eV in rev-vdW-DF2 (3%). In the 38 quickest of 64 cases that were repeated whole, r²SCAN+rVV10's values differed by a median 0.013 eV (1%). But three of those searches ended with another path or site, and had values up to fourfold, or 1.5 eV, apart. RPBE has no dispersion term, so can put a state that dispersion binds, as it does a large adsorbed molecule, far too high. The methods' agreement is therefore also counted without it."], "members": [{"member": "a free monolayer of h-BN", "r²SCAN+rVV10": -0.4, "HSE06-D3(BJ)": -0.49, "rev-vdW-DF2": -0.39, "RPBE": 0.25}, {"member": "bare Cu₂O(111)", "note": "In its adsorbed state a bond of the surface's own has already changed.", "r²SCAN+rVV10": -2.99, "HSE06-D3(BJ)": -3.41, "rev-vdW-DF2": -2.61, "RPBE": -1.2}, {"member": "bare amorphous InGaZnO₄", "note": "Its own record lists a doubt. It lies at whichever site of one amorphous patch its own search chose, so a difference from another member can be that of their sites.", "r²SCAN+rVV10": -3.22, "HSE06-D3(BJ)": -3.29, "rev-vdW-DF2": -2.65, "RPBE": -0.97}, {"member": "bare anatase TiO₂(101)", "r²SCAN+rVV10": -1.78, "HSE06-D3(BJ)": -2.03, "rev-vdW-DF2": -1.37, "RPBE": 0.56}, {"member": "bare monoclinic HfO₂(-111)", "r²SCAN+rVV10": -3.14, "HSE06-D3(BJ)": -3.39, "rev-vdW-DF2": -2.66, "RPBE": -0.95}, {"member": "bare monoclinic ZrO₂(-111)", "r²SCAN+rVV10": -3.05, "HSE06-D3(BJ)": -3.39, "rev-vdW-DF2": -2.63, "RPBE": -0.94}, {"member": "bare wurtzite ZnO(10-10)", "note": "Its own record lists a doubt.", "r²SCAN+rVV10": -3.37, "HSE06-D3(BJ)": -3.53, "rev-vdW-DF2": -2.85, "RPBE": -1.35}], "agreement": {"margin": 0.03, "all methods but RPBE": {"on_each_member's_sign": {"agree": 7, "disagree": 0}, "on_each_pair's_order": {"agree": 15, "disagree": 3, "too_close_to_tell": 3}}, "all methods": {"on_each_member's_sign": {"agree": 5, "disagree": 2}, "on_each_pair's_order": {"agree": 14, "disagree": 6, "too_close_to_tell": 1}}, "HSE06-D3(BJ) against r²SCAN+rVV10": {"on_each_member's_sign": {"agree": 7, "disagree": 0}, "on_each_pair's_order": {"agree": 15, "disagree": 3, "too_close_to_tell": 3}, "mean_difference": -0.226, "mean_absolute_difference_as_percent_of_the_mean_size": 8.8, "mean_absolute_difference_in_changes_between_members_as_percent_of_their_mean_size": 13.7}, "rev-vdW-DF2 against r²SCAN+rVV10": {"on_each_member's_sign": {"agree": 7, "disagree": 0}, "on_each_pair's_order": {"agree": 17, "disagree": 0, "too_close_to_tell": 4}, "mean_difference": 0.399, "mean_absolute_difference_as_percent_of_the_mean_size": 15.5, "mean_absolute_difference_in_changes_between_members_as_percent_of_their_mean_size": 17.0}, "RPBE against r²SCAN+rVV10": {"on_each_member's_sign": {"agree": 5, "disagree": 2}, "on_each_pair's_order": {"agree": 14, "disagree": 4, "too_close_to_tell": 3}, "mean_difference": 1.91, "mean_absolute_difference_as_percent_of_the_mean_size": 74.4, "mean_absolute_difference_in_changes_between_members_as_percent_of_their_mean_size": 51.6}}}, {"quantity": "the reaction energy, in eV", "methods_and_checks": ["Plane-wave PAW DFT on slabs in VASP 6.6.1, with no zero-point terms. A learned potential proposed the structures, r²SCAN+rVV10 converged them, and any other method is a single point on those. This sort of step missed our check against measurements. Against 2 measured activation energies of water's and methanol's sticking on Si(001), with zero-point terms added, r²SCAN+rVV10 was off by 0.45 eV on average (123% of their mean size), and too low in each. On the same structures the error was 0.27 eV (74%) in HSE06-D3(BJ), 0.33 eV (92%) in rev-vdW-DF2, 0.15 eV (40%) in RPBE. An apparent activation energy of sticking is only a rough measure of the saddle's energy from the gas. No precursor was checked. These checks, and any counts of repeated searches, are from calculations in our DFT code, another code. On our DFT code's structures for 81 cases, VASP's barriers and energies differed from that code's by a mean 0.016 eV in r²SCAN+rVV10 (1.4% of their mean size), by 0.009 eV or less in HSE06-D3(BJ) and RPBE (under 1%), and by 0.031 eV in rev-vdW-DF2 (3%). In the 38 quickest of 64 cases that were repeated whole, r²SCAN+rVV10's values differed by a median 0.013 eV (1%). But three of those searches ended with another path or site, and had values up to fourfold, or 1.5 eV, apart. RPBE has no dispersion term, so can put a state that dispersion binds, as it does a large adsorbed molecule, far too high. The methods' agreement is therefore also counted without it."], "members": [{"member": "bare Cu₂O(111)", "r²SCAN+rVV10": -3.4, "HSE06-D3(BJ)": -3.32, "rev-vdW-DF2": -2.88, "RPBE": -1.44}, {"member": "bare GaN(10-10)", "note": "Its own record lists a doubt.", "r²SCAN+rVV10": -3.52, "HSE06-D3(BJ)": -3.82, "rev-vdW-DF2": -3.07, "RPBE": -1.55}, {"member": "bare amorphous InGaZnO₄", "note": "Its own record lists a doubt. It lies at whichever site of one amorphous patch its own search chose, so a difference from another member can be that of their sites.", "r²SCAN+rVV10": -3.32, "HSE06-D3(BJ)": -3.42, "rev-vdW-DF2": -2.76, "RPBE": -1.25}, {"member": "bare anatase TiO₂(101)", "r²SCAN+rVV10": -1.7, "HSE06-D3(BJ)": -1.93, "rev-vdW-DF2": -1.39, "RPBE": 0.12}, {"member": "bare monoclinic HfO₂(-111)", "r²SCAN+rVV10": -3.12, "HSE06-D3(BJ)": -3.36, "rev-vdW-DF2": -2.66, "RPBE": -0.85}, {"member": "bare monoclinic ZrO₂(-111)", "r²SCAN+rVV10": -3.11, "HSE06-D3(BJ)": -3.43, "rev-vdW-DF2": -2.68, "RPBE": -0.86}, {"member": "bare wurtzite ZnO(10-10)", "note": "Its own record lists a doubt.", "r²SCAN+rVV10": -3.55, "HSE06-D3(BJ)": -3.75, "rev-vdW-DF2": -3.01, "RPBE": -1.77}, {"member": "bare α-Al₂O₃(0001)", "note": "Other bonds changed too, so its value isn't this step's."}], "agreement": {"margin": 0.03, "all methods but RPBE": {"on_each_member's_sign": {"agree": 7, "disagree": 0}, "on_each_pair's_order": {"agree": 15, "disagree": 3, "too_close_to_tell": 3}}, "all methods": {"on_each_member's_sign": {"agree": 6, "disagree": 1}, "on_each_pair's_order": {"agree": 15, "disagree": 4, "too_close_to_tell": 2}}, "HSE06-D3(BJ) against r²SCAN+rVV10": {"on_each_member's_sign": {"agree": 7, "disagree": 0}, "on_each_pair's_order": {"agree": 15, "disagree": 3, "too_close_to_tell": 3}, "mean_difference": -0.187, "mean_absolute_difference_as_percent_of_the_mean_size": 6.8, "mean_absolute_difference_in_changes_between_members_as_percent_of_their_mean_size": 24.7}, "rev-vdW-DF2 against r²SCAN+rVV10": {"on_each_member's_sign": {"agree": 7, "disagree": 0}, "on_each_pair's_order": {"agree": 19, "disagree": 0, "too_close_to_tell": 2}, "mean_difference": 0.467, "mean_absolute_difference_as_percent_of_the_mean_size": 15.1, "mean_absolute_difference_in_changes_between_members_as_percent_of_their_mean_size": 15.6}, "RPBE against r²SCAN+rVV10": {"on_each_member's_sign": {"agree": 6, "disagree": 1}, "on_each_pair's_order": {"agree": 19, "disagree": 0, "too_close_to_tell": 2}, "mean_difference": 2.02, "mean_absolute_difference_as_percent_of_the_mean_size": 65.0, "mean_absolute_difference_in_changes_between_members_as_percent_of_their_mean_size": 36.7}}}]}